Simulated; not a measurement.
{"formula": "Y", "space_group": "P6_3/mmc", "property": "relaxed structure and ground state", "method": {"name": "revPBE", "program": "dft", "in_general": "The crystal is relaxed with density functional theory in a plane-wave PAW code, using revPBE, a GGA functional, with spin. DFT starts from a learned potential's guess (PET-MAD or PET-OMat) where that lies near the starting structure, and from the starting structure too where the guess goes far. A few collinear magnetic orders are tried wherever a moment survives, and the relaxation keeps the starting symmetry unless such an order lowers it. All this is at 0 K, for perfectly ordered crystals, without zero-point energy, spin–orbit coupling, a Hubbard U or long-range dispersion forces."}, "values": {"volume_Å3_per_atom": 33.78, "density_g_per_cm3": 4.37, "formation_energy_eV_per_atom": 0.0, "band_gap_eV": 0.0, "magnetic_order": "none"}, "structure": {"cell": {"a": 3.689, "c": 5.73}, "sites": [["Y", "2c", "1/3", "2/3", 0.25]], "relaxed_in": "revPBE", "starting_structure": "a measured one from the Crystallography Open Database", "before_relaxation": {"space_group": "P6_3/mmc", "cell": {"a": 3.651, "c": 5.747}, "sites": [["Y", "2c", "1/3", "2/3", 0.25]]}}, "measured": ["Measured at an unlisted temperature: a = 3.647 Å and c = 5.731 Å (Spedding et al., Acta Crystallographica, 1956; COD 9010984). The relaxed volume is 2.3% larger.", "The calculation began from the structure of COD 1539818 (Journal of Nuclear Materials 2, 209, 1960)."], "notes_on_the_results": {"notes": ["Relaxed Y: space group P6_3/mmc, 2 atoms in the primitive cell, 33.78 Å³ per atom, 4.37 g/cm³", "Neighbours: Y has 12 Y (6 at 3.57 and 6 at 3.69 Å) [anticuboctahedron].", "Formation energy: 0.000 eV per atom, from hcp Y (space group P6_3/mmc).", "Magnetism: no moments. No lower state came from starting with parallel or opposed spins.", "Band gap (revPBE): none, so it is a metal. The density of states at the Fermi level, averaged over about 0.1 eV, is 1.98 per eV per atom."]}, "run_times": {"this_calculation": ["revPBE single point, 6 runs: from 2 s (2 atoms, 144 k-points, spin-polarised) to 19 s (4 atoms, 576 k-points, spin-polarised, light settings) on 4 vCPUs (AMD EPYC), summing to 47 s.", "revPBE relaxation, 2 runs (2 atoms): 7 s (1,764 k-points, 4 steps) and 8 s (3,888 k-points, 3 steps) on 4 vCPUs (AMD EPYC).", "revPBE single point with band energies (2 atoms, 847 k-points, bands at 259 k-points): 3 s on 4 vCPUs (Intel Xeon).", "Together these used 4.3 vCPU-minutes."]}}